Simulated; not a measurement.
{"formula": "TiGeF6", "space_group": "Fm-3m", "property": "dielectric response", "method": {"name": "r²SCAN+U (U = 1.4 eV on Ti) perturbation theory, at 0 K", "program": "dft", "known_error": "In our tests against measurements, in r²SCAN without a U, electronic permittivities under 5, in transition metals' compounds, were typically 10% off (4 crystals)."}, "notes": ["The indices and the reflectance, at normal incidence, hold well below the gap and above the vibrations, and the polarisability is by Clausius and Mossotti's relation.", "Tensors have x along a and y in the plane of a and b, and a Born tensor is that of the atom at its site's listed position, with a row for each direction of the field.", "The listed frequencies are harmonic, at Γ and transverse, with each degenerate set given once, and a negative one is imaginary. Stability away from Γ wasn't calculated.", "The remaining notes are on the crystal's structure and ground state.", "In our tests on five chlorides and bromides, the gap in r²SCAN with a U was up to 1.5 eV too narrow. We have tested no fluoride, whose gap may be several eV too narrow."], "structure": {"cell": {"a": 8.2}, "sites": [["Ti", "4a", 0, 0, 0], ["Ge", "4b", 0.5, 0.5, 0.5], ["F", "24e", 0.229, 0, 0]], "relaxed_in": "r²SCAN+U (U = 1.4 eV on Ti)", "starting_structure": "a calculated one from the Alexandria database"}, "values": {"static_permittivity": null, "electronic_permittivity": 2.77, "ionic_permittivity": null, "refractive_index": 1.67, "principal_refractive_indices": [1.665, 1.665, 1.665], "birefringence": 0.0, "reflectance_below_the_gap": 0.062, "electronic_polarisability_Å3_per_formula_unit": 12.2, "static_permittivity_tensor": null, "electronic_permittivity_tensor": [[2.77, 0, 0], [0, 2.77, 0], [0, 0, 2.77]], "born_charges_e": [{"site": "Ti", "mean": 5.5}, {"site": "Ge", "mean": 3.85}, {"site": "F", "mean": -1.56, "tensor": [[-3.72, 0, 0], [0, -0.48, 0], [0, 0, -0.48]]}], "infrared_active_frequencies_cm-1": [-54, 233, 453], "permittivity_that_each_adds": null, "other_optical_frequencies_cm-1": [-36, 125, 251, 431, 619], "highest_polar_longitudinal_frequency_cm-1": 668}, "ground_state": {"method": "r²SCAN+U", "program": "dft", "energy_above_hull_meV_per_atom": 61, "magnetic_order": "none"}, "notes_on_the_results": {"notes": ["The static permittivity is too unsure to count as a result. A vibration at Γ is imaginary, at 54i cm⁻¹, so in r²SCAN+U the crystal would distort, unless zero-point motion or heat holds it. The ions' response holds only at a minimum. Moving the atoms along the vibration at 54i cm⁻¹ would lower the space group to I4mm, R3m or Imm2, or further, depending on how its components are combined. From the electrons and the real vibrations alone, the static permittivity would be 5.46. That leaves out a polar vibration that came out imaginary or at zero, so a real crystal's value may be far higher for a field along that vibration's dipole.", "The lowest optical vibration's kinetic energy is 62% Ge and 38% F, and the highest one's 100% F.", "The structure's symmetry forbids piezoelectricity."]}, "run_times": {"this_property": ["r²SCAN+U DFPT Γ-point phonons, permittivity and Born charges with their ground state (8 atoms, 4×4×4 k-mesh, 4×4×4 k-mesh for the field's response in a reduced basis, 8×8×8 k-mesh for the sum of the electric susceptibility): 2.4 min on 4 vCPUs (Intel Xeon Platinum 8375C)."]}}